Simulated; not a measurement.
{"formula": "YCo2RhB2", "space_group": "Cmmm", "property": "magnetocrystalline anisotropy and orbital moments", "method": {"name": "r²SCAN with spin–orbit coupling, in the projected form, by second variation, summed by tetrahedra, without the spins' canting", "program": "dft", "known_error": "On 20 ferromagnetic metals in our tests, given their measured structures and orders, it had the measured easy direction for 16 and the anisotropy constant within a factor of two for 10, but another order can reverse its sign. r²SCAN has no unique form for spins that can tilt. On 60 random magnets with small cells, in the DFT code but with smearing, older PAW data and coarser k-meshes, the spin–orbit part in its multicollinear form, which we trust less, differed from the projected form's by a median of 21%, and had the other sign for 6."}, "notes": ["In the calculated order, spins are opposed in all of the Co–Co pairs at 2.54 Å and in none at 3.00 Å. The real crystal's pattern can be another.", "The anisotropy is for 0 K, and includes the dipolar energy. We haven't tested the orbital moments against measurements.", "The remaining notes are on the crystal's structure and ground state.", "r²SCAN puts the magnetic metals Cr, Fe and Co too low in energy beside many of their compounds, so one that has been made can seem unstable, most of all where that element is among its competing phases.", "r²SCAN can give a metal moments that are too large, or that the real one lacks, and can choose the wrong order."], "values": {"anisotropy_constant_MJ_per_m3": 0.17, "anisotropy_energy_meV_per_magnetic_atom": 0.037, "easy_axis": "c", "hard_axis": "b", "direction_is_clear_of_the_k_point_error": true, "orbital_moments_μB": {"spins along c": {"Co": 0.027}, "spins along a": {"Co": 0.029}}}, "structure": {"cell": {"a": 5.08, "b": 9.074, "c": 3.004}, "sites": [["Y", "2a", 0, 0, 0], ["Co", "4f", 0.25, 0.25, 0.5], ["Rh", "2c", 0.5, 0, 0.5], ["B", "4i", 0, 0.3207, 0]], "relaxed_in": "r²SCAN", "starting_structure": "a calculated one, made by putting other elements into a structure from the Materials Project or the Crystallography Open Database and relaxing it with the learned potential PET-OMat"}, "ground_state": {"method": "r²SCAN", "program": "dft", "energy_above_hull_meV_per_atom": 31, "magnetic_order": "antiferromagnetic"}, "notes_on_the_results": {"notes": ["Spin–orbit coupling is added to the collinear state by second variation. In r²SCAN the spin moments within atomic spheres are Co ±0.74 μB.", "The easiest direction is c. Spins along a cost 0.0369 meV per magnetic atom more, and along b, the hardest, 0.0840. The barrier between the first two is K = 0.171 MJ/m³, to within about 0.003 from the k-points and how they are summed.", "In meV per magnetic atom, the energy along a less that along c is made of +0.0313 from spin–orbit coupling in second variation with smearing, −0.0014 from removing the smearing and +0.0070 from the dipolar fields between the atoms (without a sample's shape). Half the change in each element's spin–orbit energy is Y +0.0039, Co +0.0300, Rh −0.0042, B +0.0000. That splits what two elements cause together equally between them, and would add up to the first part if second order were exact.", "Orbital moments are means over a site's atoms, projected on orthogonalised (Löwdin) atomic orbitals, in second variation, and positive where parallel to the atom's spin.", "The dipolar part is summed over the spin density of the run without spin–orbit coupling. It leaves out each atom's field on itself, taking an atom to be all the points that lie nearest to it. With touching spheres as the atoms, it would be +0.0066 meV per magnetic atom, in place of +0.0070.", "In its projected form, r²SCAN sees the spin density only along the direction that is being tested, so a tilt of the spins away from that direction has no exchange field. Symmetry lets the spins cant when they lie along some of these directions. The projected form leaves out the energy of that canting, which can exceed the whole anisotropy, and reverse its sign.", "The finest k-mesh has 2,048 points. The directions' energies are summed on it by tetrahedra, which have no smearing but converge more slowly with the k-mesh. The density, the spin and orbital moments and the elements' shares have a Gaussian smearing of 0.1 eV. The PAW data and the cutoff, of 561 eV, are the defaults of the DFT code."]}, "run_times": {"this_property": ["r²SCAN single point (12 atoms, 256 k-points, spin-polarised): 54 s on 4 vCPUs (Intel Xeon).", "NumPy and SciPy, dipolar sum over the spin density: 12 s on 4 vCPUs (Intel Xeon).", "r²SCAN single point with force-theorem magnetic anisotropy, continued from the converged state, 2 runs (12 atoms, 256 k-points, spin-polarised): 2.2 min and 7.4 min (2,048-point k-mesh for the non-self-consistent bands) on 4 vCPUs (Intel Xeon).", "Together these used 43 vCPU-minutes."]}}